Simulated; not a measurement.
{"material": "amorphous Ge₈Se₉₂", "nominal_atomic_percent": {"Ge": 8.0, "Se": 92.0}, "how_its_cells_were_made": "A learned potential (a NEP) cooled 6 melts of about 100 atoms (starting temperature 1200 K) at 0.7 K/ps, under 0.3 GPa, and another, PET-MAD, annealed them. VASP, in r²SCAN+rVV10 without spin, then relaxed each glass's atoms and volume at 0 K. The melts were cooled under a load, which was chosen to bring six trial glasses near their measured densities. So fast a quench leaves more disorder than a real glass has, and the composition may really crystallise or unmix.", "cell": "Number 6 of 6. One cell's values scatter about the glass's.", "atoms_in_the_cell": {"Ge": 8, "Se": 92}, "structure": {"method": "A learned potential's quench, last relaxed in r²SCAN+rVV10 by our DFT code.", "cubic_cell_side_angstrom": 14.574, "positions_angstrom": {"Ge": [[0.88, 5.03, 6.52], [13.49, 11.24, 8.31], [7.54, 9.46, 2.85], [9.44, 6.73, 13.47], [3.97, 6.57, 10.79], [3.67, 7.07, 13.85], [13.08, 9.94, 11.48], [13.02, 3.42, 8.27]], "Se": [[9.45, 4.99, 0.52], [11.3, 4.49, 9.51], [5.9, 7.76, 2.93], [0.93, 5.78, 8.77], [1.57, 6.75, 5.05], [2.03, 6.61, 12.17], [8.51, 9.97, 4.98], [5.44, 1.12, 10.39], [6.51, 12.88, 12.55], [7.81, 12.97, 2.92], [7.82, 7.95, 10.53], [0.27, 4.27, 1.93], [3.99, 13.08, 6.52], [9.57, 2.73, 11.83], [6.19, 11.34, 2.26], [11.7, 12.95, 3.64], [7.1, 5.75, 3.12], [8.31, 12.43, 13.9], [2.48, 12.97, 4.69], [10.24, 12.67, 12.37], [13.9, 13.69, 3.38], [0.42, 9.15, 2.71], [9.32, 1.83, 7.46], [10.79, 1.55, 5.61], [13.3, 2.46, 1.92], [5.55, 8.38, 8.02], [13.09, 12.09, 10.48], [8.0, 7.84, 5.96], [13.33, 0.0, 13.5], [10.31, 12.76, 7.31], [13.31, 8.36, 5.8], [0.36, 9.36, 8.6], [3.14, 1.23, 10.72], [8.69, 5.9, 11.36], [2.29, 3.09, 6.36], [9.79, 7.44, 7.38], [13.11, 2.0, 12.28], [5.59, 1.78, 6.76], [5.57, 6.46, 12.58], [2.29, 13.75, 11.55], [14.45, 12.91, 6.92], [13.33, 8.2, 9.87], [3.96, 8.7, 9.76], [6.42, 4.07, 6.71], [9.98, 2.88, 3.87], [9.51, 14.04, 10.66], [3.81, 6.04, 5.18], [9.54, 8.86, 9.25], [4.46, 9.35, 6.21], [11.5, 10.73, 7.06], [4.1, 4.72, 9.31], [10.9, 12.99, 1.45], [0.7, 0.58, 0.16], [8.66, 12.63, 8.97], [2.8, 1.39, 2.65], [3.3, 5.7, 1.19], [13.14, 9.97, 1.48], [6.48, 4.47, 8.99], [5.58, 11.43, 6.02], [3.46, 3.66, 14.53], [7.16, 4.79, 1.0], [2.32, 13.63, 13.88], [11.69, 8.18, 4.09], [3.38, 13.65, 2.66], [14.26, 11.33, 14.54], [8.07, 8.59, 14.08], [7.56, 13.83, 5.06], [3.48, 3.84, 4.46], [14.33, 0.55, 9.74], [9.58, 4.13, 7.89], [11.37, 3.24, 13.26], [0.37, 9.74, 12.96], [3.81, 9.28, 0.18], [0.15, 10.05, 4.81], [0.5, 3.54, 9.48], [13.75, 1.37, 3.98], [13.17, 4.43, 6.13], [9.38, 9.12, 1.41], [13.3, 5.93, 1.34], [11.7, 7.49, 13.41], [8.89, 1.54, 2.27], [3.64, 10.56, 12.8], [7.86, 1.72, 13.23], [6.07, 2.65, 12.11], [4.63, 2.33, 1.42], [11.83, 6.05, 3.19], [11.04, 9.68, 12.64], [10.64, 0.71, 0.92], [12.54, 1.08, 8.35], [5.7, 10.81, 11.72], [6.05, 1.1, 4.61], [1.36, 14.06, 8.29]]}}, "density": {"method": "The volume that VASP's r²SCAN+rVV10 gave after the learned potential's quench.", "known_error": "It was about 4% under the measured density in 32 chalcogenide glasses and films.", "g_per_cm3": 4.21}, "thermal_conductivity": {"method": "Calculated by the harmonic theory of Allen and Feldman, in r²SCAN+rVV10 without spin, by our plane-wave PAW DFT code. That relaxed the cell's atoms again at its volume, to 0.003 eV/Å, and found its force constants by perturbation theory, at 300 eV and Γ. They were interpolated to 4×4×4 wavevectors, with the long-ranged forces of the Born charges. A mode's diffusivity sums its couplings to the others by the heat flux, and we gave that sum's delta function a Gaussian's standard deviation of 0.35 meV, which is four spacings of the lower half of the modes. The modes have Bose–Einstein statistics, and the structure is frozen at every temperature. Anharmonicity, the long free paths of sound waves, any electrons' heat and a film's interfaces are left out.", "known_error": "It usually reads low, and it failed its check on changes. For about 35 chalcogenide glasses and films at room temperature, it gave a median of about 0.75 of the measured value, and 0.6 to 1.15 for eight in ten. Most bulk selenides read about 0.7, as did Ge₂Sb₂Te₅, the best-measured film, while one laboratory's films and two Te-rich glasses mostly read high. It followed the changes among bulk Ge–Ga–Se glasses, but among like tellurides it did worse than assuming none. Other temperatures are unchecked, and many such glasses soften or crystallise below 600 K.", "at_300_k_w_per_m_k": 0.134, "along_x_y_and_z_at_300_k_w_per_m_k": [0.124, 0.136, 0.144], "by_temperature_w_per_m_k": {"100 K": 0.124, "150 K": 0.13, "200 K": 0.133, "250 K": 0.134, "300 K": 0.134, "400 K": 0.135, "500 K": 0.136, "600 K": 0.136}}, "dielectric_response": {"method": "Perturbation theory in r²SCAN+rVV10 by our DFT code, on one shifted k-point, with the ions' part from the harmonic modes at Γ. One soft mode can dominate that part in a cell.", "known_error": "These weren't checked against measurements, and defect levels in a quenched cell's gap can inflate them. In 99 chalcogenide cells the electronic constant was a median 6% above that of a method in VASP, and the static one 9%.", "electronic_dielectric_constant": 6.98, "static_dielectric_constant": 8.49, "mean_born_charges_e": {"Ge": 2.41, "Se": -0.21}}, "run_times": ["r²SCAN+rVV10 relaxation, perturbation theory with a field and Allen–Feldman sums in our DFT code (100 atoms): 1,349 s on 16 vCPUs (AMD EPYC)."]}